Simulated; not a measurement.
{"formula": "Nb2Cr4Si5", "space_group": "Ibam", "property": "magnetic moments under pressure", "method": {"name": "r²SCAN, from cells of slightly less and more volume with the shape and atoms relaxed, at 0 K", "program": "dft", "known_error": "In our tests of r²SCAN on three strongly magnetic metals, the net moment's fall with pressure was within 12% of the measured one in two of them, but three times too small in YFe₂, and in 29 crystals whose d ln m/d ln V was 1 or more, another meta-GGA found no magnetic order in half, and typically differed by a factor of two in the rest."}, "notes": ["Those differ slightly, which adds to the error of any difference between the runs, and can by itself fail a check.", "The remaining notes are on the crystal's structure and ground state.", "r²SCAN can give a metal moments that are too large, or that the real one lacks, and can choose the wrong order."], "caution": "The crystal's structure or ground state is in some doubt; see the notes after the results.", "structure": {"cell": {"a": 7.502, "b": 15.818, "c": 4.86}, "sites": [["Nb", "8j", 0.1211, 0.1423, 0], ["Cr", "8g", 0, 0.3085, 0.25], ["Cr", "8j", 0.2445, 0.4388, 0], ["Si", "4a", 0, 0, 0.25], ["Si", "8j", 0.0786, 0.564, 0], ["Si", "8j", 0.2065, 0.7876, 0]], "relaxed_in": "r²SCAN", "starting_structure": "a calculated one from the Materials Project"}, "values": {"log_moment_slope_with_log_volume": 5.51, "hydrostatic_bulk_modulus_GPa": 164}, "ground_state": {"method": "r²SCAN", "program": "dft", "energy_above_hull_meV_per_atom": 0, "magnetic_order": "antiferromagnetic"}, "notes_on_the_results": {"notes": ["With 2% less and more volume (steps of 0.02 in ln V), and the shape and atoms relaxed, in the same magnetic order, the pressure changes by +3.53 and −3.05 GPa, which is a bulk modulus of 164 GPa. Each 1% of volume changes a by 0.29%, b by 0.32% and c by 0.39%.", "The integral of the spin density's size, which is 0.66 μB per atom, changes by −10.36% when squeezed and by +11.67% when stretched, so d ln m/d ln V is 5.51.", "The remaining notes are on the crystal's structure and ground state.", "In its magnetic order, a distortion strains the crystal by up to 0.2% and shifts atoms by up to 0.04 Å, which is averaged out in the structure that is given."]}, "run_times": {"this_property": ["r²SCAN relaxation in a fixed cell, 8 runs (22 atoms, 360 k-points, spin-polarised): from 9.2 min (4 steps) to 19 min (7 steps) on 16 vCPUs (AMD EPYC), summing to 1.9 h.", "r²SCAN relaxation in a fixed cell (22 atoms, 360 k-points, spin-polarised, 8 steps): 43 min on 16 vCPUs (AMD EPYC).", "Together these used 43 vCPU-hours."]}}